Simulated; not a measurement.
{"series": "Al(CH3)BrCl* → Al(CH3)Cl* + Br*, on the clean faces of conductors", "what_changes": "the face", "about": "These values are gathered from the members' own records, and the series may have further members that aren't given here. A pair of members is compared in the methods that have both. The methods disagree on it if two put it in opposite orders, each by more than any stated margin, and it's otherwise too close to tell if one is within that margin. Signs are counted likewise. A percentage is null where the mean size is within the margin. Agreement between methods doesn't show that they're right.", "quantities": [{"quantity": "the reaction's energy, in eV", "methods_and_checks": ["Plane-wave PAW DFT. rev-vdW-DF2 made the structures and vibrations, from starts that learned potentials proposed, and r²SCAN+rVV10, optB88-vdW and RPBE are single points on those structures. optB88-vdW is close kin to rev-vdW-DF2, so their agreement shows little, and RPBE has no dispersion, so it binds large fragments too weakly. A star marks what is adsorbed. Each fragment is alone in its cell on a clean face, where a film that grows is crowded and rough. Energies are electronic, with no zero-point energy unless they say so. Against 9 binding energies of H, O and small molecules on Ru, Rh and Ir, derived from measurements, the mean absolute error was 0.33 eV (29% of the mean size) in rev-vdW-DF2, 0.49 (43%) in r²SCAN+rVV10, 0.33 (29%) in optB88-vdW and 0.29 (25%) in RPBE. In rev-vdW-DF2, all of them were too strong. RPBE's error is mostly that of NH₃ and two alkanes, which it binds too weakly or not at all. In rev-vdW-DF2, 7 differences between them of over 0.2 eV (0.61 on average) were 25% off, and 100% had the right sign. So rev-vdW-DF2 missed our pass mark (0.2 eV and 25%, with differences under 50% off and 85% right in sign). Trends between faces are barely tested. No measured case had a halogen, a precursor or a large ligand, or was on Mo or a compound. In all 26 whole reactions that were checked against tabulated enthalpies (of metal halides, carbonyls and RuO₄), all four methods put the way from the gaseous precursor to the film too far uphill, by a mean 1.6 to 1.9 eV a molecule (47% to 57% of the mean size). Their spread doesn't show this error, and how it's shared among the steps is unknown."], "members": [{"member": "Al₃Sc(111)", "rev-vdW-DF2": -0.19, "r²SCAN+rVV10": -0.22, "optB88-vdW": -0.17, "RPBE": -0.21}, {"member": "Al₃Ta(110)", "rev-vdW-DF2": 0.39, "r²SCAN+rVV10": 0.45, "optB88-vdW": 0.4, "RPBE": 0.29}, {"member": "Al₃Ti(110)", "rev-vdW-DF2": 0.14, "r²SCAN+rVV10": 0.15, "optB88-vdW": 0.15, "RPBE": 0.06}, {"member": "D0₂₃-ZrAl₃(110)", "rev-vdW-DF2": -0.06, "r²SCAN+rVV10": -0.05, "optB88-vdW": -0.03, "RPBE": -0.13}, {"member": "γ-TiAl(110)", "rev-vdW-DF2": 0.11, "r²SCAN+rVV10": 0.14, "optB88-vdW": 0.13, "RPBE": 0.07}], "agreement": {"margin": 0.05, "all methods but RPBE": {"on_each_member's_sign": {"agree": 4, "disagree": 0, "too_close_to_tell": 1}, "on_each_pair's_order": {"agree": 9, "disagree": 0, "too_close_to_tell": 1}}, "all methods": {"on_each_member's_sign": {"agree": 4, "disagree": 0, "too_close_to_tell": 1}, "on_each_pair's_order": {"agree": 9, "disagree": 0, "too_close_to_tell": 1}}, "r²SCAN+rVV10 against rev-vdW-DF2": {"on_each_member's_sign": {"agree": 4, "disagree": 0, "too_close_to_tell": 1}, "on_each_pair's_order": {"agree": 9, "disagree": 0, "too_close_to_tell": 1}, "mean_difference": 0.016, "mean_absolute_difference_as_percent_of_the_mean_size": 15.7, "mean_absolute_difference_in_changes_between_members_as_percent_of_their_mean_size": 14.7}, "optB88-vdW against rev-vdW-DF2": {"on_each_member's_sign": {"agree": 4, "disagree": 0, "too_close_to_tell": 1}, "on_each_pair's_order": {"agree": 9, "disagree": 0, "too_close_to_tell": 1}, "mean_difference": 0.018, "mean_absolute_difference_as_percent_of_the_mean_size": 10.1, "mean_absolute_difference_in_changes_between_members_as_percent_of_their_mean_size": 3.7}, "RPBE against rev-vdW-DF2": {"on_each_member's_sign": {"agree": 5, "disagree": 0}, "on_each_pair's_order": {"agree": 9, "disagree": 0, "too_close_to_tell": 1}, "mean_difference": -0.062, "mean_absolute_difference_as_percent_of_the_mean_size": 34.8, "mean_absolute_difference_in_changes_between_members_as_percent_of_their_mean_size": 14.7}}}, {"quantity": "the barrier, as the rise from the reactants to the highest of them, the top and the products, in eV", "methods_and_checks": ["Plane-wave PAW DFT. rev-vdW-DF2 made the structures and vibrations, from starts that learned potentials proposed, and r²SCAN+rVV10, optB88-vdW and RPBE are single points on those structures. optB88-vdW is close kin to rev-vdW-DF2, so their agreement shows little, and RPBE has no dispersion, so it binds large fragments too weakly. A star marks what is adsorbed. Each fragment is alone in its cell on a clean face, where a film that grows is crowded and rough. Energies are electronic, with no zero-point energy unless they say so. Against 15 barriers of small molecules on Ru, Rh, Ir and NiAl, derived from measurements (three are those of functionals that match molecular beams, one of them RPBE), the mean absolute error was 0.41 eV (46% of the mean size) in rev-vdW-DF2, 0.50 (55%) in r²SCAN+rVV10, 0.35 (39%) in optB88-vdW and 0.16 (18%) in RPBE. On average rev-vdW-DF2 put the 7 from the gas 0.56 eV (77%) too low, the 5 splittings on the surface 0.29 eV (31%) too low and the 3 recombinations 0.28 eV (22%) too high. In rev-vdW-DF2, 29 differences between them of over 0.2 eV (0.87 on average) were 58% off, and 86% had the right sign. So rev-vdW-DF2 missed our pass mark (0.2 eV and 25%, with differences under 50% off and 85% right in sign). RPBE met it. Trends between faces are barely tested. No measured case had a halogen, a precursor or a large ligand, or was on Mo or a silicide. In all 26 whole reactions that were checked against tabulated enthalpies (of metal halides, carbonyls and RuO₄), all four methods put the way from the gaseous precursor to the film too far uphill, by a mean 1.6 to 1.9 eV a molecule (47% to 57% of the mean size). Their spread doesn't show this error, and how it's shared among the steps is unknown."], "members": [{"member": "Al₃Sc(111)", "rev-vdW-DF2": 0.07, "r²SCAN+rVV10": 0.12, "optB88-vdW": 0.07, "RPBE": 0.1}, {"member": "Al₃Ta(110)", "rev-vdW-DF2": 0.43, "r²SCAN+rVV10": 0.5, "optB88-vdW": 0.41, "RPBE": 0.34}, {"member": "Al₃Ti(110)", "rev-vdW-DF2": 0.14, "r²SCAN+rVV10": 0.15, "optB88-vdW": 0.15, "RPBE": 0.13}, {"member": "D0₂₃-ZrAl₃(110)", "rev-vdW-DF2": 0.05, "r²SCAN+rVV10": 0.07, "optB88-vdW": 0.06, "RPBE": 0.05}, {"member": "γ-TiAl(110)", "rev-vdW-DF2": 0.12, "r²SCAN+rVV10": 0.15, "optB88-vdW": 0.13, "RPBE": 0.14}], "agreement": {"margin": 0.05, "all methods but RPBE": {"on_each_member's_sign": {"agree": 4, "disagree": 0, "too_close_to_tell": 1}, "on_each_pair's_order": {"agree": 6, "disagree": 0, "too_close_to_tell": 4}}, "all methods": {"on_each_member's_sign": {"agree": 4, "disagree": 0, "too_close_to_tell": 1}, "on_each_pair's_order": {"agree": 6, "disagree": 0, "too_close_to_tell": 4}}, "r²SCAN+rVV10 against rev-vdW-DF2": {"on_each_member's_sign": {"agree": 4, "disagree": 0, "too_close_to_tell": 1}, "on_each_pair's_order": {"agree": 6, "disagree": 0, "too_close_to_tell": 4}, "mean_difference": 0.036, "mean_absolute_difference_as_percent_of_the_mean_size": 22.2, "mean_absolute_difference_in_changes_between_members_as_percent_of_their_mean_size": 18.1}, "optB88-vdW against rev-vdW-DF2": {"on_each_member's_sign": {"agree": 4, "disagree": 0, "too_close_to_tell": 1}, "on_each_pair's_order": {"agree": 7, "disagree": 0, "too_close_to_tell": 3}, "mean_difference": 0.002, "mean_absolute_difference_as_percent_of_the_mean_size": 6.2, "mean_absolute_difference_in_changes_between_members_as_percent_of_their_mean_size": 8.4}, "RPBE against rev-vdW-DF2": {"on_each_member's_sign": {"agree": 4, "disagree": 0, "too_close_to_tell": 1}, "on_each_pair's_order": {"agree": 6, "disagree": 0, "too_close_to_tell": 4}, "mean_difference": -0.01, "mean_absolute_difference_as_percent_of_the_mean_size": 18.5, "mean_absolute_difference_in_changes_between_members_as_percent_of_their_mean_size": 32.5}}}]}